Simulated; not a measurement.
{"what": "Modifying a surface, as before an etch: added H, on bare wurtzite ZnO(10-10)", "coverage": "16 H atoms in the cell, which is 11.9 per nm², or 2 for each (1×1) cell of the unreconstructed face", "series": "The coverage changes, through 2, 6, 8, 12, 16 and 24 in the cell.", "method": "Plane-wave PAW DFT in our DFT code, with a smooth cutoff centred on 570 eV, a Γ-centred 2×2 mesh, a dipole correction, and Gaussian smearing of 0.02 eV, extrapolated to zero. Slabs and gases were relaxed in r²SCAN+rVV10. RPBE, rev-vdW-DF2 and HSE06 are single points on the r²SCAN+rVV10 structures and lattice, and of those only rev-vdW-DF2 has dispersion. The cell keeps the untreated lattice, so a modified layer can be strained. Energies have no zero-point, thermal or spin–orbit terms, and none is a barrier. Each slab's energy had a search for lower electronic states, spin-polarised ones included (a lighter one in HSE06). Each gas is the lowest of a few shapes, in each functional's own lowest spin, which needn't be the measured ground state.", "starting_surface": "Zn₆₄O₆₄, over 134.1 Å². The slab was cut from the bulk crystal, with 4 bilayers, of which the lowest 2 are held. Its back is bare and relaxed.", "search": "Basin hopping with short anneals, on the learned potentials PET-MAD-XS and PET-MAD-S (1.6), which have no spin, tried 24,327 structures, with the added atoms on the surface, in its bonds and beneath it. From the lowest, 400 more were tried on another learned potential. The lowest structures at a lower coverage (repeated at other sites) and at a neighbouring coverage (after a further search) were also tried here, first on a learned potential. The structure shown was missed by this coverage's own search, and found by a further search from a neighbouring coverage's lowest. The surface's own atoms could move, but none was added or lost. A structure didn't count if a molecule had come off (but for a hydride that hydrogen bonds hold), if two like added atoms had bonded, if one lay among the held atoms, or if it stood over 6 Å above the starting top. DFT calculated 24 of them and relaxed 16, with PET-MAD-S choosing the optimiser's steps. The lowest in this cell needn't be the real surface's form, nor one that it can reach.", "known_errors": "This surface's values haven't been checked against measurements. On elemental metals, r²SCAN+rVV10 overbound 14 measured adatoms by a mean 12% of their bonds (0.41 eV), and RPBE erred by 5%. Against nine measured enthalpies of reactions among main-group gases, the bare electronic energies were off by a mean 2% (0.16 eV) in r²SCAN+rVV10, 8% in RPBE, 5% in rev-vdW-DF2 and 2% in HSE06. Against four of tungsten's fluorides, which also lack spin–orbit coupling, r²SCAN+rVV10 overbound by a mean 7% (0.9 eV). Removal energies haven't been checked against measurements, and aren't etch rates. They can jump by several eV between coverages, with how well the hole heals. Of about 1,600 whose remaining atoms another calculation also reached, a fifth were over 10% lower with the rest in its lowest known form. RPBE's removal energies can be far below the others'. In one test each on Si, TiN and HfO₂, relaxing the slabs in RPBE at its own volume raised them by 1, 5 and 19% (up to 0.65 eV), which closed under a fifth of that difference. A second search, twice as hard and from another seed, ended over 0.05 eV a cell above or below the first in 3 of 78 plain overlayers, and in 33 of 76 rebuilt layers. Those 33 differed by a median 3% of the mean reaction energy (0.04 eV), and four by over 10%. On the same structures and one k-point, VASP differed from our DFT code by a mean 0.7% in both 173 reaction energies (0.01 eV) and 100 removal energies (0.03 eV). Lower structures can still have been missed. A rebuilt layer's shift of levels depends on the structure that its search ended in, which all the methods share. In 76 such layers a second search moved it by a mean 22% (0.24 eV) in r²SCAN+rVV10, and by up to 2 eV, with a change of sign. It moved 78 plain overlayers' shifts by a mean 4%, and seven of those by 0.05 to 0.5 eV.", "lowest_structure_in_r²SCAN+rVV10": "Back bonds broken in the cell: 13. Added atoms that lie beneath a neighbour, other than H on N, O or a halogen: 0. Atoms other than H, N, O, S and halogens that lie over 1.2 Å from the starting places that they best match: 4 Zn (up to 4.4 Å; 4 lifted by over 1.5 Å, and at most 2.2). New bonds among the surface's own atoms: 5 Zn–O. A structure with no broken back bond, and no added atom beneath a neighbour, is within 0.01 eV for each added atom, which is too near to rank.", "reaction_energies_eV (negative is downhill)": [{"reaction": "1/2 H₂(g) → H(surface)", "mean_from_the_starting_surface": {"r²SCAN+rVV10": -0.28, "RPBE": -0.24, "rev-vdW-DF2": -0.24, "HSE06": -0.33}, "methods_on_its_sign": "they agree", "mean_from_12_to_16_in_the_cell": {"r²SCAN+rVV10": -0.18, "RPBE": -0.33, "rev-vdW-DF2": -0.15, "HSE06": -0.38}}, {"reaction": "H(g) → H(surface)", "mean_from_the_starting_surface": {"r²SCAN+rVV10": -2.62, "RPBE": -2.53, "rev-vdW-DF2": -2.67, "HSE06": -2.59}, "methods_on_its_sign": "they agree"}], "taking_off_an_atom": {"about": "The energy to take one atom of the surface into the gas, alone or with ligands from within 5 Å. PET-MAD-S ranked up to 12 unlike atoms that have enough within that reach, mostly with only their own and the nearest others, and DFT relaxed what the easiest of those left behind. That had no further search, so each value is an upper bound on its reaction's energy in this cell. A lone atom was taken from a modified site. Bonds and moves are net changes, since a like atom can drop into the hole. Only these products were tried.", "from_this_surface": [{"leaves_as": "H₂O(g)", "its_unpaired_electrons_in_r²SCAN+rVV10": 0, "energy_eV": {"r²SCAN+rVV10": 2.26, "RPBE": 1.25, "rev-vdW-DF2": 1.72, "HSE06": 1.9}, "methods_on_the_sign": "they agree", "bonds_cut": {"Zn–O": 2, "Zn–H": 2}, "its_ligands": "It had 1 of its 2 ligands, and took 1 from other atoms.", "atoms_tried": 12, "largest_move_of_the_rest_Å": 0.81, "with_the_rest_in_its_lowest_known_form": {"about": "Another calculation reached a lower structure of the remaining atoms, by taking H₂O off the surface with added H (16 in the cell), in another structure of that surface. Getting there from this one may take several hops, which weren't calculated.", "energy_eV": {"r²SCAN+rVV10": 1.81, "RPBE": 1.81, "rev-vdW-DF2": 1.44, "HSE06": 2.31}}}]}, "the_modified_layer": {"about": "All in r²SCAN+rVV10, as means over each group. For the surface's own atoms, two numbers are the values before and after the modification. Bonds are judged by distance. A back bond joins two of the starting surface's atoms, other than H and terminal groups, and counts as broken once it's 25% longer or another atom has gone into it. ICOHP (more negative for a stronger covalent bond, and not a bond energy) and the bond order ICOBI come from our DFT code's own, still provisional projection, and compare only between bonds of the same elements. Bader's charges are left out where their basins are in doubt. Löwdin's depend on the projection, and show only trends.", "added_atoms": [{"atoms": "8 H, bonded to 2 Zn", "height_over_those_Å": 0.72, "Bader_charge_e": -0.44, "Löwdin_charge_e": -0.54, "H–Zn": {"length_Å": 1.708, "range_Å": [1.66, 1.75], "ICOHP_eV": -1.76, "ICOBI": 0.26}}, {"atoms": "8 H, bonded to 1 O", "height_over_those_Å": 0.56, "Bader_charge_e": 0.58, "Löwdin_charge_e": 0.4, "H–O": {"length_Å": 0.965, "ICOHP_eV": -9.43, "ICOBI": 0.8}}], "lowest_and_highest_added_atom_over_the_starting_top_Å": [-1.18, 3.47], "mean_distance_to_the_nearest_like_added_atom_Å": {"H": 2.83}, "the_surface's_atoms": [{"atoms": "6 O, bonded to 1 H of the added atoms", "rise_Å": -0.06, "Bader_charge_e": [-1.26, -1.25], "change_of_Löwdin_charge_e": 0.25, "back_bonds_an_atom": {"before": 3.5, "kept": 2.0, "broken": 1.5}, "kept_back_bonds": {"to": "Zn", "length_Å": [1.95, 1.963], "ICOHP_eV": [-2.15, -2.07], "ICOBI": [0.265, 0.253]}}, {"atoms": "2 lifted O, bonded to 1 H of the added atoms", "rise_Å": 3.06, "Bader_charge_e": [-1.26, -1.23], "change_of_Löwdin_charge_e": 0.24, "back_bonds_an_atom": {"before": 3.5, "kept": 1.5, "broken": 2.0, "new": {"Zn": 0.5}}, "kept_back_bonds": {"to": "Zn", "length_Å": [1.888, 1.961], "ICOHP_eV": [-2.42, -2.08], "ICOBI": [0.328, 0.25]}}, {"atoms": "8 Zn, bonded to 1 H of the added atoms", "rise_Å": 0.12, "Bader_charge_e": [1.26, 1.18], "change_of_Löwdin_charge_e": -0.04, "back_bonds_an_atom": {"before": 3.5, "kept": 3.0, "broken": 0.5, "new": {"Zn": 0.5}}, "kept_back_bonds": {"to": "O", "length_Å": [1.926, 1.974], "ICOHP_eV": [-2.24, -1.97], "ICOBI": [0.291, 0.244]}}, {"atoms": "4 lifted Zn, bonded to 2 H of the added atoms", "rise_Å": 2.19, "Bader_charge_e": [1.24, 1.1], "change_of_Löwdin_charge_e": -0.05, "back_bonds_an_atom": {"before": 3.0, "kept": 0.8, "broken": 2.2, "new": {"O": 1.2, "Zn": 1.0}}, "kept_back_bonds": {"to": "O", "length_Å": [1.888, 1.961], "ICOHP_eV": [-2.42, -2.08], "ICOBI": [0.328, 0.25]}}], "broken_back_bonds_in_the_cell": 13}, "levels_eV": {"about": "The edges are the highest filled and lowest empty levels on the mesh, from the vacuum over the top face. The whole slab's are often states of its untreated back, so the upper half's take only levels with a third or more of their weight above about the starting slab's middle, and can jump by 1 eV or more as a level crosses that share. They are a thin slab's, which may be surface states, and aren't the bulk's ionisation energy or electron affinity.", "edges": {"r²SCAN+rVV10": {"before": {"whole_slab": [-5.91, -4.65], "upper_half": [-5.91, -4.65]}, "after": {"whole_slab": [-4.84, -3.37], "upper_half": [-5.32, -2.58]}}, "HSE06": {"before": {"whole_slab": [-6.7, -4.17], "upper_half": [-6.7, -4.17]}, "after": {"whole_slab": [-5.66, -2.91], "upper_half": [-6.16, -2.12]}}}, "rise_of_the_vacuum_level_over_the_held_atoms'_potential": {"r²SCAN+rVV10": -1.1, "RPBE": -0.99, "rev-vdW-DF2": -1.12, "HSE06": -1.07}}, "other_structures": {"others_that_r²SCAN+rVV10_relaxed_to_within_0.01_to_0.2_eV_a_cell": 5, "some_with_other_sites_or_bonds (which needn't be the next lowest)": [{"r²SCAN+rVV10_energy_above_this_one_eV_a_cell": 0.02, "added_atoms": "8 H bonded to 1 O; 8 H bonded to 1 Zn. Broken bonds of the surface's own: 0."}]}, "structure": {"about": "Relaxed in r²SCAN+rVV10, in Cartesian Å, and without its 64 deepest atoms.", "cell": [[12.903, 0.0, 0.0], [0.0, 10.392, 0.0], [0.0, 0.0, 29.0]], "added": ["H 3.23 10.30 14.78", "H 9.67 0.44 14.32", "H 0.01 9.89 13.84", "H 6.44 9.89 13.82", "H 11.33 7.68 12.98", "H 8.03 7.67 12.98", "H 4.88 7.68 12.94", "H 1.57 7.68 12.94", "H 4.88 4.54 12.19", "H 1.47 4.57 12.17", "H 8.18 3.52 11.20", "H 11.29 4.71 11.15", "H 0.58 2.46 10.83", "H 5.72 2.41 10.79", "H 10.80 2.16 10.59", "H 3.22 1.81 10.14"], "others": ["O 9.67 9.96 13.91", "O 3.23 9.99 13.88", "Zn 11.41 9.40 13.19", "Zn 7.95 9.39 13.18", "Zn 1.50 9.42 13.15", "Zn 4.95 9.41 13.15", "Zn 8.07 7.70 11.28", "Zn 11.28 7.74 11.28", "O 11.31 9.75 11.25", "Zn 1.61 7.73 11.24", "Zn 4.83 7.71 11.24", "O 8.04 9.73 11.23", "O 4.85 4.47 11.23", "O 1.64 9.78 11.22", "O 1.48 4.49 11.21", "O 8.17 4.49 11.21", "O 4.81 9.76 11.21", "Zn 9.66 0.05 10.46", "Zn 9.83 5.09 10.41", "Zn 3.18 5.08 10.40", "Zn 6.44 0.04 10.40", "Zn 0.01 0.04 10.39", "Zn 6.53 5.10 10.39", "O 9.68 7.08 10.38", "Zn 12.71 5.14 10.37", "O 3.22 7.06 10.37", "Zn 3.23 0.13 10.37", "O 6.46 7.08 10.37", "O 12.89 7.11 10.36", "O 9.87 2.00 10.34", "O 6.46 2.00 10.33", "O 12.80 2.00 10.32", "Zn 3.23 2.48 8.58", "O 9.67 9.75 8.57", "O 3.22 4.46 8.56", "O 6.45 9.74 8.53", "O 3.22 9.73 8.53", "O 12.90 9.76 8.53", "O 12.90 4.56 8.52", "Zn 9.67 7.79 8.52", "O 9.70 4.56 8.52", "O 6.44 4.55 8.51", "Zn 3.23 7.78 8.50", "Zn 6.45 7.77 8.50", "Zn 0.01 7.79 8.49", "Zn 9.68 2.59 8.48", "Zn 6.45 2.59 8.46", "Zn 12.90 2.59 8.44", "Zn 8.07 10.36 7.63", "Zn 11.27 10.37 7.63", "Zn 1.63 5.16 7.62", "Zn 4.81 5.16 7.62", "Zn 8.07 5.19 7.62", "Zn 4.84 10.37 7.62", "Zn 1.61 10.37 7.62", "Zn 11.29 5.20 7.59", "O 11.29 7.17 7.57", "O 8.07 7.16 7.57", "O 4.83 7.13 7.57", "O 1.62 7.13 7.57", "O 8.07 1.95 7.57", "O 1.63 1.95 7.57", "O 4.82 1.95 7.56", "O 11.30 1.94 7.55"]}, "run_times": ["r²SCAN+rVV10 relaxation of the starting surface in our DFT code, with other functionals' single points (128 atoms): 846 s on 16 vCPUs (AMD EPYC).", "r²SCAN+rVV10 relaxations of a gas in our DFT code, with other functionals' single points, 3 runs (1 to 3 atoms): 29 to 800 s each on 8 vCPUs (AMD EPYC).", "relaxations with the treatment undone, on the learned potential PET-MAD-S (1.6): 29 s on 16 vCPUs (Intel Xeon Platinum 8259CL).", "HSE06 single points in our DFT code, from r²SCAN+rVV10's states (128 atoms): 46 s on one H200.", "basin hopping on the learned potentials PET-MAD-XS and PET-MAD-S (1.6), 3 runs (144 atoms): 3,227 to 3,657 s each on 16 vCPUs (AMD EPYC, Intel Xeon).", "random changes to structures, with no calculation, 2 runs: 7 s each on 4 vCPUs (AMD EPYC).", "relaxations with a learned potential, and not DFT, 4 runs (144 atoms): 2 to 44 s each on one shared H100.", "r²SCAN+rVV10 relaxations of a coverage's candidates in our DFT code, with other functionals' single points, 2 runs (144 atoms): 1,657 to 2,457 s each on 16 vCPUs (AMD EPYC, AMD EPYC 9755).", "r²SCAN+rVV10 relaxations of the surfaces that products leave behind, in our DFT code, with other functionals' single points (141 atoms): 2,213 s on 16 vCPUs (Intel Xeon Platinum 8259CL).", "HSE06 single points in our DFT code, from r²SCAN+rVV10's states (144 atoms): 82 s on one H100."]}